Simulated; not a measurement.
{"formula": "VMnNi4", "space_group": "C2/m", "property": "orbital make-up of the electronic states", "method": {"name": "r²SCAN, with Löwdin's projections of the states", "program": "our DFT code", "known_error": "In our tests on 61 crystals, our DFT code and VASP agreed within 0.05 eV on a centre and 1 point on a share nine times in ten, but another choice of orbitals often changes a share by 10 to 60% of itself, and typically moves a centre by 0.1 eV, or by 0.3 for an early metal's d and 0.7 for a metal's p."}, "notes": ["Our DFT code projects the states on free atoms' orbitals, made orthogonal by Löwdin's method, and our own script averages over energy, so counts and shares are approximate.", "A shell's centre is the mean energy of the middle 80% of its filled states, over all its element's atoms, and its marks are the means around their 10% and 90% points. Its count includes its share of the bonds, so a formally empty shell has one too.", "Energies are from the Fermi level, and states are counted down to −12 eV, or −17 for V 3d. A shell may have gaps between its marks, so its centre is a mean and needn't be a level. Weight in a distant band can pull a mark far out, and the centre too.", "Densities of states are of both spins, and are converged to about 5%, except beside narrow peaks and in dips. Those at the Fermi level are averaged over about 0.1 eV, so beside a steep edge they take in its tail.", "The rest of the states lies in shells that aren't named, such as most elements' outer s, or in no orbital, as between the atoms. Most metals' empty p shells aren't projected on, so their neighbours' counts and shares take in part of that weight.", "The remaining notes are on the crystal's structure and ground state.", "r²SCAN can give a metal moments that are too large, or that the real one lacks, and can choose the wrong order."], "values": {"filled_shells": {"V 3d": {"electrons_per_atom": 3.9, "centre_eV": -2.34, "lower_mark_eV": -4.5, "upper_mark_eV": -0.4}, "Mn 3d": {"electrons_per_atom": 5.7, "centre_eV": -2.74, "lower_mark_eV": -4.5, "upper_mark_eV": -0.7}, "Ni 3d": {"electrons_per_atom": 8.8, "centre_eV": -2.07, "lower_mark_eV": -3.9, "upper_mark_eV": -0.6}}, "states_at_the_fermi_level_per_eV_per_atom": 0.81, "mean_states_per_eV_per_atom_in_ranges_from_the_fermi_level": {"−1.5 to 0 eV": 1.73, "−0.3 to 0 eV": 0.87, "0 to 0.3 eV": 0.72, "0 to 1.5 eV": 0.72}, "shares_at_the_fermi_level_percent": {"Ni 3d": 55, "V 3d": 21, "Mn 3d": 11, "the rest": 13}, "states_at_the_fermi_level_per_eV_per_atom_of_its_element": {"V 3d": 1.02, "Mn 3d": 0.55, "Ni 3d": 0.67}}, "structure": {"cell": {"a": 4.353, "b": 7.582, "c": 4.343, "beta": 109.74}, "sites": [["V", "2a", 0, 0, 0], ["Mn", "2d", 0, 0.5, 0.5], ["Ni", "4g", 0, 0.3304, 0], ["Ni", "4h", 0, 0.1689, 0.5]], "relaxed_in": "r²SCAN", "starting_structure": "a calculated one from the Alexandria database"}, "ground_state": {"method": "r²SCAN", "program": "our DFT code", "energy_above_hull_meV_per_atom": 88, "magnetic_order": "ferrimagnetic"}, "notes_on_the_results": {"notes": ["Within 1.5 eV of the Fermi level the density of states, per eV and atom and averaged over about 0.1 eV, is highest (2.43) at the lower end of that range. Within 1.5 eV of the Fermi level it is lowest (0.63) at +0.75 eV."]}, "run_times": {"this_property": ["Our DFT code, r²SCAN single point with density of states (6 atoms, 900 k-points, 5,184-point k-mesh for the density of states, spin-polarised): 94 s on 16 vCPUs (AMD EPYC)."]}}